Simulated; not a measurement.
{"formula": "YRhSi2", "space_group": "Cmcm", "property": "electric field gradients and quadrupole couplings", "method": {"name": "r²SCAN", "program": "dft", "known_error": "In our tests on 74 crystals, 83 quadrupole couplings of various elements lay typically 10% from the measured ones, and within 25% four times in five, though small ones can be far off."}, "notes": ["The gradients are for atoms at rest. Vzz is the tensor's principal value of largest size. A site's number counts its element's sites in the structure's order."], "caution": "Some of these results are doubtful; see the notes after them.", "structure": {"cell": {"a": 4.12, "b": 16.656, "c": 4.119}, "sites": [["Y", "4c", 0, 0.105, 0.25], ["Rh", "4c", 0, 0.3227, 0.25], ["Si", "4c", 0, 0.462, 0.25], ["Si", "4c", 0, 0.7495, 0.25]], "relaxed_in": "r²SCAN", "starting_structure": "a calculated one from the Alexandria database"}, "values": {"sites": {"Y": {"Vzz_1e21_V_per_m2": 3.4, "asymmetry": 0.17}, "Rh": {"Vzz_1e21_V_per_m2": 1.11, "asymmetry": 0.07, "Vzz_axis": "along a"}, "Si1": {"Vzz_1e21_V_per_m2": 2.95, "asymmetry": 0.9}, "Si2": {"Vzz_1e21_V_per_m2": -1.67, "asymmetry": 0.27}}}, "ground_state": {"method": "r²SCAN", "program": "dft", "energy_above_hull_meV_per_atom": 30, "magnetic_order": "none"}, "notes_on_the_results": {"notes": ["At Rh, a coarser mesh of k-points changes the gradient by 6%.", "By Löwdin's projections, Rh's d orbitals hold 8.45 electrons, and dxy + dx²−y² − (dxz + dyz)/2 − dz² is +0.01, with z along the axis of Vzz. These counts move charge from anions to cations, so they compare only between sites with like neighbours, and to about 0.03 electron. A positive imbalance makes Vzz more positive, but uneven p orbitals, which aren't counted, often outweigh it.", "At Y, Si1 and Si2, a coarser mesh of k-points may change the gradient by up to a quarter, or by 0.04 × 10²¹ V/m² where it is small.", "Where the asymmetry is near 1, Vzz's sign and axis say little."]}, "run_times": {"this_property": ["r²SCAN single point with electric field gradients, 2 runs (8 atoms): 5 s (1,404 k-points) and 19 s (2,750 k-points) on 16 vCPUs (AMD EPYC).", "r²SCAN single point (8 atoms, 576 k-points): 18 s on 4 vCPUs (AMD EPYC).", "Together these used 7.6 vCPU-minutes."]}}